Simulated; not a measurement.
{"formula": "Ni5Cu3", "space_group": "Cmmm", "property": "magnetocrystalline anisotropy and orbital moments", "method": {"name": "r²SCAN with spin–orbit coupling, in the projected form, by second variation, summed by tetrahedra, without the spins' canting", "program": "dft", "known_error": "On 20 ferromagnetic metals in our tests, given their measured structures and orders, it had the measured easy direction for 16 and the anisotropy constant within a factor of two for 10, but another order can reverse its sign. r²SCAN has no unique form for spins that can tilt. On 60 random magnets with small cells, in the DFT code but with smearing, older PAW data and coarser k-meshes, the spin–orbit part in its multicollinear form, which we trust less, differed from the projected form's by a median of 21%, and had the other sign for 6."}, "notes": ["The anisotropy is for 0 K, and includes the dipolar energy. We haven't tested the orbital moments against measurements.", "An element's sites are numbered as they come in the structure.", "The remaining notes are on the crystal's structure and ground state.", "r²SCAN can give a metal moments that are too large, or that the real one lacks, and can choose the wrong order."], "caution": "Some of these results are doubtful; see the notes after them.", "values": {"anisotropy_constant_MJ_per_m3": 0.042, "anisotropy_energy_meV_per_magnetic_atom": 0.0045, "easy_axis": "a", "hard_axis": "b", "direction_is_clear_of_the_k_point_error": false, "spin_magnetisation_T": 0.35, "orbital_moments_μB": {"spins along a": {"Ni1": 0.046, "Ni2": 0.047, "Ni3": 0.043, "Cu2": 0.002}, "spins along c": {"Ni1": 0.045, "Ni2": 0.044, "Ni3": 0.044, "Cu2": 0.002}}}, "structure": {"cell": {"a": 7.028, "b": 7.037, "c": 3.496}, "sites": [["Ni", "2a", 0, 0, 0], ["Ni", "4e", 0.25, 0.25, 0], ["Ni", "4j", 0, 0.2445, 0.5], ["Cu", "2b", 0.5, 0, 0], ["Cu", "4h", 0.2518, 0, 0.5]], "relaxed_in": "r²SCAN", "starting_structure": "a calculated one from the Alexandria database"}, "ground_state": {"method": "r²SCAN", "program": "dft", "energy_above_hull_meV_per_atom": 63, "magnetic_order": "ferromagnetic"}, "notes_on_the_results": {"notes": ["Spin–orbit coupling is added to the collinear state by second variation. In r²SCAN the spin moments within atomic spheres are Ni1 0.69, Ni2 0.52, Ni3 0.54, Cu1 0.04 μB.", "The easiest direction comes out as a. Spins along c cost 0.0045 meV per magnetic atom more, and along b, the hardest, 0.0347. The barrier between the first two is K = 0.042 MJ/m³, to within about 0.034 from the k-points and how they are summed. K is too near its error, so which direction is easier isn't settled.", "In meV per magnetic atom, the energy along c less that along a is made of +0.0095 from spin–orbit coupling in second variation with smearing, −0.0047 from removing the smearing and −0.0003 from the dipolar fields between the atoms (without a sample's shape). Half the change in each element's spin–orbit energy is Ni +0.0075, Cu +0.0016. That splits what two elements cause together equally between them, and would add up to the first part if second order were exact.", "Orbital moments are means over a site's atoms, projected on orthogonalised (Löwdin) atomic orbitals, in second variation, and positive where parallel to the atom's spin.", "The anisotropy field 2|K|/M would be 0.298 T and the hardness 0.65, but no field, magnetic hardness or energy product is given as a value, since K's sign isn't settled.", "The dipolar part is summed over the spin density of the run without spin–orbit coupling. It leaves out each atom's field on itself, taking an atom to be all the points that lie nearest to it.", "In its projected form, r²SCAN sees the spin density only along the direction that is being tested, so a tilt of the spins away from that direction has no exchange field. Symmetry lets the spins cant when they lie along some of these directions. The projected form leaves out the energy of that canting, which can exceed the whole anisotropy, and reverse its sign.", "The finest k-mesh has 3,456 points. The directions' energies are summed on it by tetrahedra, which have no smearing but converge more slowly with the k-mesh. The density, the spin and orbital moments and the elements' shares have a Gaussian smearing of 0.1 eV. The PAW data and the cutoff, of 528 eV, are the defaults of the DFT code.", "The remaining notes are on the crystal's structure and ground state.", "Another structure of this formula, one from Alexandria in space group R-3m, lies 14 meV per atom below the crystal."]}, "run_times": {"this_property": ["r²SCAN single point (8 atoms, 432 k-points, spin-polarised): 15 s on 4 vCPUs (AMD EPYC).", "NumPy and SciPy, dipolar sum over the spin density: 2 s on 4 vCPUs (AMD EPYC).", "r²SCAN single point with force-theorem magnetic anisotropy, continued from the converged state (8 atoms, 432 k-points, 3,456-point k-mesh for the non-self-consistent bands, spin-polarised): 2.3 min on 4 vCPUs (AMD EPYC).", "Together these used 10 vCPU-minutes."]}}